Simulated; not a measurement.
{"material": "amorphous C₅₈H₃₀Si₁₂ at 2.226 g/cm³", "family": "covalent amorphous films", "design": {"base": "C", "second": "Si", "second_percent": 12, "third": "H", "third_percent": 30, "fourth": null, "fourth_percent": 0, "packing": 87}, "nominal_atomic_percent": {"C": 58.0, "H": 30.0, "Si": 12.0}, "method": "One cell of this glass, which learned potentials quenched from the melt and DFT then relaxed. One cell's values scatter about the glass's. Springs hindered gas molecules from forming while it was hot, and where there is Si they also hinder any O from bonding to C or H. The density is an input. So fast a quench leaves far more dangling bonds than a real film has, and the composition may really crystallise or unmix. VASP then calculated the cells in r²SCAN+rVV10 at one k-point, without spin. A learned potential proposes how the ions follow a strain or a field, and directions in which it slides are pinned. That can leave one cell's modulus a fifth too high. The moduli are Voigt's averages, an upper bound. Neighbours are counted within 0.4 Å of the sum of their covalent radii but not across four-membered rings, and their means are over the atoms other than hydrogen. The mean bond length averages each kind of bond's median, and leaves out bonds to hydrogen. The formation energy is from the elements' crystals and molecules, with no correction. The electrons' responses are plain r²SCAN's. The spectrum is of independent electrons on a finer mesh, with the empty bands raised by HSE06's shift. The index is at 633 nm, from ε∞ in a finite field, with that spectrum's dispersion.", "check_against_measurements": {"summary": "Against measurements on deposited films, at their measured densities, this method's mean error, and its root-mean-square error in a change, were: Young's modulus 15% high and 31% (9 cases, and 4 with no value); index 31% high and 76% (10 cases, and 7 with no value); dielectric constant κ 4% low and 23% (13 cases, and 1 with no value). Over amorphous materials of all sorts, they were 1% high and 2% for 50 bond lengths, and 1% high and 13% for 53 coordination numbers. The index did no better than predicting no change. No formation energy or thermal conductivity was compared.", "properties": {"Young's modulus": {"bar": "missed, with an error in a change of 31%, against a bar of 22% and 143% for predicting no change", "least_change_taken_as_resolved": "37%"}, "dielectric constant κ": {"bar": "missed, with an error in a change of 23%, against a bar of 15% and 40% for predicting no change", "least_change_taken_as_resolved": "27%"}, "mean bond length": {"bar": "missed, with an error in a change of 2.7% among films, against a bar of 2% and 22% for predicting no change", "least_change_taken_as_resolved": "4%"}, "mean coordination number": {"bar": "missed, with an error in a change of 13% (15% among films), against a bar of 10% and 69% for predicting no change", "least_change_taken_as_resolved": "17%"}}, "failed": {"refractive index": "an error in a change of 76%, against a bar of 3.5% and 18% for predicting no change"}}, "atoms_in_the_cell": {"C": 74, "H": 38, "Si": 15}, "density_g_per_cm3": 2.226, "youngs_modulus_gpa": 171.564, "mean_coordination": 3.483, "mean_bond_length_angstrom": 1.643, "formation_energy_ev_per_atom": 0.261, "pressure_gpa": 5.643, "bulk_modulus_gpa": 120.648, "shear_modulus_gpa": 67.92, "hse06_gap_between_levels_at_gamma_ev": 0.227, "failures": ["It gave no response to a field. The electrons didn't reach self-consistency."], "structure_from_the_learned_potential": {"cubic_cell_side_angstrom": 10.02, "positions_angstrom": {"C": [[0.674, 0.856, 2.956], [3.243, 4.376, 7.071], [7.462, 5.216, 1.38], [8.468, 2.999, 4.675], [4.716, 8.668, 6.662], [8.194, 9.238, 5.647], [3.891, 3.357, 4.53], [5.624, 5.469, 7.8], [7.936, 1.679, 5.221], [3.309, 0.668, 0.433], [5.315, 9.353, 2.832], [6.499, 0.732, 7.666], [0.574, 3.66, 9.231], [7.441, 3.789, 1.302], [5.008, 9.033, 0.042], [0.626, 9.762, 3.947], [7.765, 1.039, 1.481], [9.272, 1.724, 8.135], [2.441, 6.448, 5.715], [5.736, 5.002, 3.103], [1.624, 7.074, 6.733], [3.938, 4.734, 4.805], [8.914, 5.488, 5.181], [3.756, 6.927, 0.521], [9.076, 8.05, 5.727], [8.117, 7.996, 2.859], [0.754, 0.38, 1.611], [0.022, 5.348, 4.36], [0.778, 6.618, 7.697], [6.473, 2.977, 1.937], [7.044, 4.286, 6.205], [5.94, 0.797, 6.302], [6.537, 1.495, 5.303], [8.556, 6.664, 6.006], [4.218, 8.205, 1.004], [9.475, 4.19, 0.083], [7.863, 7.069, 8.437], [4.662, 0.091, 6.139], [3.149, 5.261, 5.863], [4.466, 3.795, 9.127], [8.096, 4.28, 5.379], [6.561, 1.56, 1.907], [4.799, 0.426, 0.569], [8.567, 3.18, 0.696], [4.315, 1.468, 3.038], [6.791, 5.366, 7.066], [4.537, 2.881, 3.356], [6.544, 7.348, 9.035], [6.792, 5.791, 2.515], [0.075, 1.111, 0.589], [4.613, 8.266, 2.398], [0.768, 6.577, 3.788], [2.944, 2.859, 6.739], [6.434, 8.491, 9.984], [8.801, 1.827, 0.945], [0.817, 2.218, 3.225], [0.023, 3.035, 7.944], [9.976, 7.115, 0.355], [3.559, 2.642, 9.094], [4.66, 4.33, 7.737], [5.508, 3.666, 2.736], [7.14, 6.958, 3.169], [2.257, 7.041, 4.318], [1.3, 3.202, 2.193], [3.991, 6.818, 9.078], [3.349, 2.405, 5.401], [3.257, 6.063, 1.443], [3.077, 2.023, 7.993], [8.687, 0.522, 5.531], [3.113, 2.144, 0.386], [5.448, 6.555, 8.686], [5.306, 0.677, 2.099], [7.764, 6.405, 7.126], [4.829, 5.599, 4.071]], "H": [[5.73, 0.392, 8.343], [7.939, 9.999, 1.526], [5.707, 8.223, 6.577], [3.304, 1.386, 2.602], [0.939, 6.639, 0.367], [4.113, 4.545, 9.829], [4.036, 8.014, 6.11], [7.351, 0.059, 7.774], [1.274, 4.471, 9.034], [2.33, 3.481, 2.452], [9.986, 4.634, 0.96], [5.153, 3.533, 7.193], [6.816, 1.719, 7.994], [7.658, 8.961, 3.096], [5.951, 1.884, 4.485], [0.575, 5.558, 7.841], [7.131, 9.271, 9.677], [7.141, 9.044, 5.496], [3.34, 6.127, 8.569], [6.438, 3.401, 6.234], [3.627, 2.68, 1.183], [0.922, 6.371, 2.723], [6.737, 8.181, 0.966], [5.275, 6.316, 4.768], [5.705, 9.379, 3.844], [8.129, 3.069, 3.628], [0.754, 4.14, 2.303], [8.392, 8.024, 1.815], [9.936, 7.789, 1.198], [2.52, 4.684, 7.82], [5.428, 3.469, 9.545], [8.468, 1.868, 8.846], [3.978, 0.595, 6.839], [5.332, 1.163, 9.991], [9.294, 3.745, 7.56], [2.856, 5.092, 1.198], [8.775, 1.508, 7.212], [6.628, 7.142, 4.1]], "Si": [[3.667, 6.737, 3.092], [2.372, 9.453, 1.507], [0.621, 8.6, 6.659], [9.672, 8.131, 3.929], [8.596, 5.849, 0.09], [4.037, 8.589, 8.428], [1.325, 2.545, 0.476], [0.245, 3.431, 4.481], [0.532, 0.579, 5.632], [2.522, 0.293, 8.687], [1.102, 2.694, 6.428], [2.336, 9.019, 3.871], [9.596, 7.875, 8.721], [3.681, 0.7, 4.696], [0.196, 0.279, 8.911]]}}, "structure_relaxed_by_dft": {"cubic_cell_side_angstrom": 10.02, "positions_angstrom": {"C": [[0.755, 0.858, 2.989], [3.189, 4.322, 7.036], [7.583, 5.212, 1.594], [8.484, 3.025, 4.674], [4.715, 8.638, 6.65], [8.195, 9.248, 5.581], [3.881, 3.309, 4.519], [5.519, 5.499, 7.691], [7.956, 1.71, 5.247], [3.35, 0.675, 0.439], [5.346, 9.309, 2.796], [6.528, 0.702, 7.725], [0.638, 3.719, 9.336], [7.541, 3.768, 1.442], [4.967, 8.99, 0.046], [0.679, 9.778, 3.994], [7.828, 1.0, 1.483], [9.253, 1.878, 8.191], [2.371, 6.385, 5.688], [5.759, 4.977, 3.173], [1.504, 6.945, 6.705], [3.908, 4.687, 4.795], [8.929, 5.518, 5.145], [3.696, 6.9, 0.521], [9.067, 8.079, 5.7], [8.095, 8.013, 2.884], [0.818, 0.358, 1.65], [0.042, 5.363, 4.325], [0.582, 6.381, 7.546], [6.533, 2.943, 1.981], [6.948, 4.372, 6.051], [5.973, 0.783, 6.342], [6.559, 1.501, 5.347], [8.529, 6.698, 5.895], [4.053, 8.235, 1.0], [9.576, 4.193, 0.251], [7.665, 7.268, 8.152], [4.693, 0.069, 6.165], [3.091, 5.214, 5.832], [4.472, 3.796, 9.062], [8.078, 4.322, 5.328], [6.615, 1.523, 1.914], [4.832, 0.401, 0.547], [8.666, 3.179, 0.848], [4.353, 1.428, 3.024], [6.652, 5.462, 6.893], [4.573, 2.848, 3.363], [6.48, 7.34, 8.939], [6.83, 5.792, 2.669], [0.138, 1.115, 0.62], [4.567, 8.259, 2.404], [0.778, 6.6, 3.735], [2.899, 2.807, 6.712], [6.372, 8.36, 0.013], [8.875, 1.803, 1.011], [0.896, 2.232, 3.275], [0.039, 3.167, 8.035], [9.867, 7.263, 0.232], [3.602, 2.622, 9.064], [4.614, 4.316, 7.666], [5.551, 3.637, 2.767], [7.129, 6.985, 3.293], [2.236, 7.034, 4.298], [1.463, 3.199, 2.274], [3.92, 6.801, 9.07], [3.358, 2.341, 5.383], [3.255, 6.005, 1.44], [3.101, 1.99, 7.977], [8.703, 0.541, 5.53], [3.194, 2.157, 0.374], [5.362, 6.527, 8.63], [5.348, 0.656, 2.078], [7.595, 6.517, 6.944], [4.815, 5.553, 4.093]], "H": [[5.799, 0.219, 8.36], [7.99, 9.954, 1.462], [5.706, 8.182, 6.581], [3.347, 1.376, 2.58], [0.868, 6.854, 0.278], [4.125, 4.556, 9.761], [4.04, 8.018, 6.045], [7.46, 0.14, 7.838], [1.322, 4.557, 9.162], [2.514, 3.388, 2.536], [0.076, 4.642, 1.129], [5.122, 3.526, 7.116], [6.687, 1.71, 8.115], [7.648, 8.998, 3.054], [5.977, 1.846, 4.501], [0.42, 5.309, 7.536], [7.127, 9.132, 9.863], [7.143, 9.06, 5.383], [3.246, 6.119, 8.569], [6.305, 3.509, 6.017], [3.772, 2.681, 1.138], [0.922, 6.427, 2.656], [6.575, 7.903, 0.985], [5.231, 6.299, 4.774], [5.78, 9.327, 3.796], [8.162, 3.043, 3.62], [1.01, 4.188, 2.4], [8.323, 7.95, 1.829], [9.798, 8.072, 0.956], [2.469, 4.635, 7.793], [5.455, 3.492, 9.467], [8.44, 2.02, 8.903], [4.002, 0.581, 6.861], [5.391, 1.108, 9.953], [9.319, 3.913, 7.691], [2.916, 5.008, 1.189], [8.748, 1.695, 7.252], [6.576, 7.241, 4.187]], "Si": [[3.652, 6.688, 3.088], [2.451, 9.457, 1.536], [0.627, 8.564, 6.697], [9.688, 8.169, 3.902], [8.687, 5.82, 0.355], [4.006, 8.571, 8.403], [1.414, 2.557, 0.542], [0.277, 3.458, 4.515], [0.542, 0.584, 5.69], [2.494, 0.309, 8.672], [1.049, 2.724, 6.505], [2.37, 8.987, 3.869], [9.481, 7.724, 8.489], [3.731, 0.66, 4.707], [0.123, 0.376, 8.913]]}}, "run_times": ["melt and quenches on learned NEPs in LAMMPS, and an anneal on PET-MAD-S 1.6, 6 runs (126 to 128 atoms): 8,132 to 8,397 s each on 4 vCPUs (AMD EPYC).", "r²SCAN+rVV10 relaxation in VASP, 5 runs (126 to 128 atoms): 323 to 720 s each on 16 vCPUs (AMD EPYC).", "r²SCAN response to a field in VASP, with no result, 3 runs: 58 to 3,352 s each on 16 vCPUs (AMD EPYC).", "r²SCAN+rVV10 elastic constants in VASP, 5 runs (126 to 128 atoms): 532 to 1,228 s each on 16 vCPUs (AMD EPYC, Intel Xeon).", "HSE06 levels in VASP, 4 runs (126 to 128 atoms): 64 to 160 s each on 16 vCPUs (AMD EPYC, Intel Xeon).", "r²SCAN optical spectrum in VASP, 4 runs (126 to 128 atoms): 155 to 453 s each on 16 vCPUs (AMD EPYC, Intel Xeon).", "r²SCAN response to a field in VASP (126 atoms): 4,326 s on 16 vCPUs (AMD EPYC).", "a step, with no result: 8,728 s on 16 vCPUs (AMD EPYC)."]}